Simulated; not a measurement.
{"formula": "Co3Si", "space_group": "Fm-3m", "property": "magnetic ground state among collinear orders", "method": {"name": "r²SCAN", "program": "dft", "known_error": "On metals of V to Ni other than oxides and halides in our tests, it told rightly whether a magnet has a net moment or is an antiferromagnet in 82 of 96, made strong magnets' net moments 14% too large on average, and gave moments to 13 of 22 that have no magnetic order. Its competing phases and elements may have used one too. Put on one zero, their energies agreed within 0.13 meV per atom in nine of ten, but about one magnetic run in fifty ended in another state."}, "notes": ["The moments are spins alone, and a site's is that within a sphere whose radius is about 0.4 of its atom's shortest bond.", "A label such as Co1 counts that element's sites, in the structure's order.", "Moments that are too large can reverse the polarisation's sign, as they do in iron.", "In our tests r²SCAN made most magnetic metals' net moments too large, a few by over half. A weak moment can be several times too large, and even a large one may not be real."], "caution": "Some of these results are doubtful; see the notes after them.", "structure": {"cell": {"a": 5.543}, "sites": [["Co", "4a", 0, 0, 0], ["Co", "8c", 0.25, 0.25, 0.25], ["Si", "4b", 0.5, 0.5, 0.5]], "relaxed_in": "r²SCAN", "starting_structure": "a calculated one from the Open Quantum Materials Database"}, "values": {"magnetic_order": "ferromagnetic", "kind_of_order_is_decided_in_this_method": true, "net_moment_μB_per_formula_unit": 4.3, "magnetisation_T": 1.18, "site_moments_μB": {"Co1": 1.81, "Co2": 1.41, "Si": -0.04}, "spin_polarisation_at_fermi_level_percent": -53, "list_of_orders": [{"order": "parallel spins", "energy_meV_per_magnetic_atom": 0}, {"order": "spins opposed in 1/4 of the Co1–Co2 pairs at 2.40 Å and 1/3 of the Co2–Co2 pairs at 2.77 Å", "energy_meV_per_magnetic_atom": 115}, {"order": "spins opposed in 1/4 of the Co1–Co2 pairs at 2.40 Å and half of the Co2–Co2 pairs at 2.77 Å", "energy_meV_per_magnetic_atom": 139}]}, "ground_state": {"method": "r²SCAN", "program": "dft", "energy_above_hull_meV_per_atom": 0}, "notes_on_the_results": {"notes": ["By their coarse meshes of k-points, the list's energies can be several meV off.", "The polarisation is averaged over about 0.1 eV, and is negative since it favours the minority spin.", "This is the lowest state found from nine collinear starts. The list's distances and energies, per Co, are from rougher runs with fewer k-points, on the structure relaxed from parallel spins. With the two compared states relaxed and with the full k-points, the best other state of short period lies 133 meV per Co higher. An order that turns over less often, as with two layers up and two down, lies closer to parallel spins, at +95 meV per Co with the full k-points, but isn't counted as the best other state. The list leaves out further states, from +177 up."]}}